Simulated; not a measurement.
{"formula": "Sr3TeSe2", "space_group": "P-3m1", "property": "electric field gradients and quadrupole couplings", "method": {"name": "r²SCAN+rVV10", "program": "dft", "known_error": "In our tests on 74 crystals, 83 quadrupole couplings of various elements lay typically 10% from the measured ones, and within 25% four times in five, though small ones can be far off."}, "notes": ["The gradients are for atoms at rest. Vzz is the tensor's principal value of largest size. A coupling is the size of eQVzz/h, for the isotope's tabulated quadrupole moment Q (Stone, IAEA, INDC(NDS)-0833, 2021). A site's number counts its element's sites in the structure's order.", "Spin–orbit coupling is left out, which can move the gradients at and beside Te. In our tests it moved some heavy elements' by next to nothing, and Bi's in Bi₂Se₃ by over half.", "The remaining notes are on the crystal's structure and ground state.", "The gap in r²SCAN+rVV10 is typically 20 to 30% too narrow, by our tests.", "With spin–orbit coupling a gap in r²SCAN+rVV10 is usually too narrow, so it needn't be nearer the real one than the gap without."], "structure": {"cell": {"a": 4.51, "c": 11.07}, "sites": [["Sr", "1a", 0, 0, 0], ["Sr", "2d", "1/3", "2/3", 0.3195], ["Te", "1b", 0, 0, 0.5], ["Se", "2d", "1/3", "2/3", 0.8403]], "relaxed_in": "r²SCAN+rVV10", "starting_structure": "a calculated one from the Open Quantum Materials Database"}, "values": {"sites": {"Sr1": {"Vzz_1e21_V_per_m2": 0.79, "asymmetry": 0.0, "Vzz_axis": "along c", "isotope": "87Sr", "quadrupole_coupling_size_MHz": 5.83, "highest_NQR_line_MHz": 0.971}, "Sr2": {"Vzz_1e21_V_per_m2": -0.182, "asymmetry": 0.0, "Vzz_axis": "along c", "isotope": "87Sr", "quadrupole_coupling_size_MHz": 1.34, "highest_NQR_line_MHz": 0.223}, "Te": {"Vzz_1e21_V_per_m2": 4.92, "asymmetry": 0.0}, "Se": {"Vzz_1e21_V_per_m2": -1.37, "asymmetry": 0.0}}}, "ground_state": {"method": "r²SCAN+rVV10", "program": "dft", "energy_above_hull_meV_per_atom": 15, "magnetic_order": "none"}, "run_times": {"this_property": ["r²SCAN+rVV10 single point with electric field gradients (6 atoms, 243 k-points): 9 s on 4 vCPUs (AMD EPYC)."]}}